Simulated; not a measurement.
{"formula": "HgInAsSe", "space_group": "R3m", "property": "point defect", "of": {"defect": "V on In's site"}, "method": {"name": "r²SCAN+rVV10 supercell at one k-point, searched from several starting structures in PBEsol, corrected for its size, and set against HSE06's band edges", "program": "VASP 6.6.1, with our DFT code for the band edges and the permittivity, and pydefect 0.10.1 for the correction", "known_error": "Twenty-nine levels of Ti to Cu, nearly all in tetrahedral semiconductors, were 0.2 eV from measured ones on average, but both in gaps of over 3.5 eV were 0.8 too high; formation energies were 0.5 eV off for Schottky and Frenkel pairs, nearly all in halides, and a like calculation of neutral oxygen vacancies was 0.8 eV off; those tests had no host whose gap r²SCAN closes."}, "notes": ["Where V has a partly filled d or f shell, its levels are less sure, since r²SCAN misplaces such a shell."], "caution": "Some of these results are doubtful; see the notes after them.", "structure": {"cell": {"a": 4.311, "c": 21.274}, "sites": [["Hg", "3a", 0, 0, 0], ["In", "3a", 0, 0, 0.4926], ["As", "3a", 0, 0, 0.1207], ["Se", "3a", 0, 0, 0.6159]], "relaxed_in": "r²SCAN+rVV10", "starting_structure": "a calculated one, made by putting other elements into a structure from the Materials Project or the Crystallography Open Database and relaxing it with the learned potential PET-OMat"}, "values": {"host_band_gap_eV": 0.2, "stable_charges": [0], "transition_levels": [], "formation_energy_with_fermi_level_at_valence_band_top_eV": {"+2": 1.56, "+1": 1.42, "0": 1.42, "-1": 2.49}, "formation_energy_with_fermi_level_in_mid_gap_eV": 1.42, "growth_for_these_energies": {"favours_the_defect": "most", "chemical_potentials_from_elements_at_0_K_eV": {"V": -1.59, "In": -0.72}, "in_equilibrium_with": ["the phases into which the crystal would decompose, in its place", "elemental As", "elemental Hg", "solid HgIn₃AsSe₄ (structure by analogy)", "solid V₃Se₄ from the Materials Project"]}, "unpaired_electrons": {"0": 2}}, "ground_state": {"method": "r²SCAN+rVV10", "program": "our DFT code", "energy_above_hull_meV_per_atom": 24, "magnetic_order": "none"}, "notes_on_the_results": {"notes": ["Charges from +2 to −2 were calculated, in a supercell of 48 atoms whose images lie 11.4 Å apart. There, at one mean-value k-point, away from Γ, VASP relaxed 24 defect structures with PBEsol, and then, with r²SCAN+rVV10, the best at each charge that the defect held. A relaxation stops, often at its first step in the second functional, once it is predicted to gain under 4 meV more in the first or 8 meV in the second, and that gain is counted. One that runs out of steps may have up to 50 meV left. The size correction (after Kumagai and Oba) uses a static permittivity of 16.0 to 18.5 by axis, from our DFT code's perturbation theory with r²SCAN. That functional gives this crystal next to no gap, so the permittivity is a rough one, from a coarse k-mesh that avoids the points of high symmetry.", "Aligned by the mean electrostatic potential, HSE06's valence-band top lies 0.18 eV below r²SCAN+rVV10's, and its conduction-band bottom 0.03 eV above r²SCAN+rVV10's, whose gap is 0.00 eV with the supercell's settings. Since its bands meet or nearly do, r²SCAN+rVV10's edges needn't be the same states as HSE06's, so whatever rests on them is rough. Spin–orbit coupling is left out, and may narrow that gap by up to a few tenths of an eV. Unless it is said below, a deep level stays put while those edges move, so its depth changes by that edge's shift.", "The defect is neutral at every Fermi level, with no level in the gap. No positive state was found to be stable in the gap (though +1 misses by under 0.01 eV).", "At a charge of 0, with two unpaired electrons and 88% of the atoms' spin on one V, it has 1 Se at 2.41 Å and 3 As at 2.49 Å, where In had 3 As at 2.62 Å and 1 Se at 2.62 Å.", "These energies put the crystal 24 meV per atom above its competing phases of other formulas, which is within the functional's error, so it is taken as level with them, which narrows the chemical potentials' range or fixes them.", "With the Fermi level at the valence-band top, the formation energy is 4.14 eV at a charge of −2. By these runs that charge is never stable, and in a larger cell the defect may not keep it.", "At a charge of −1, where it isn't stable, the last carriers may be the band's own, which only so small a cell holds near the defect. Only the nearest neighbours are listed, so longer bonds may be left out.", "The remaining notes are on the crystal's structure and ground state.", "The ground state's bands, in r²SCAN+rVV10, touch or overlap only slightly, and that functional can close a real gap."]}, "run_times": {"this_property": ["Our DFT code, r²SCAN single point, 2 runs (4 atoms): 4 s (108 k-points) and 31 s (2,048 k-points) on 4 vCPUs (AMD EPYC).", "Our DFT code, r²SCAN single point with band energies, 2 runs (4 atoms, 500 k-points): 13 s (bands at 3 k-points) and 22 s (bands at 213 k-points) on 4 vCPUs (AMD EPYC).", "Our DFT code, r²SCAN single point with band energies (4 atoms, 500 k-points, bands at 663 k-points): 14 s on 16 vCPUs (AMD EPYC).", "Our DFT code, HSE06 single point (4 atoms, 196 k-points): 37 s on 16 vCPUs (AMD EPYC).", "Our DFT code, HSE06 single point with band energies, 2 runs (4 atoms, 196 k-points, bands at 3 k-points): 47 to 57 s each on 16 vCPUs (AMD EPYC).", "Our DFT code, r²SCAN single point with band energies (4 atoms, 196 k-points, bands at 4 k-points): 4 s on 4 vCPUs (AMD EPYC).", "Our DFT code, r²SCAN DFPT permittivity and Born charges with their ground state (4 atoms, 64 k-points): 82 s on 4 vCPUs (AMD EPYC).", "Our DFT code, r²SCAN DFPT Γ-point phonons with their ground state (4 atoms, 64 k-points): 3.2 min on 4 vCPUs (AMD EPYC).", "pydefect, finite-size charge corrections, 29 runs: 1 to 5 s each on 4 vCPUs (AMD EPYC), summing to 79 s.", "Its runs, timed or not, include those on the perfect crystal, and any on an element, but not those behind its hull of competing phases."]}}